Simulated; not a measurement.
{"formula": "Cs2TlTiOF5", "space_group": "I4mm", "property": "band gap", "method": {"name": "HSE06, without phonons or spin–orbit coupling, but for the values that name the coupling", "program": "dft"}, "notes": ["The change that spin–orbit coupling makes to the gap is from HSE06 made self-consistent with it.", "In our tests on five halides of Tl or Pb, HSE06's gap with the coupling was 0.4 to 1.0 eV narrower than the measured one.", "Coordinates of k are in the reciprocal axes of the conventional cell."], "structure": {"cell": {"a": 6.54, "c": 9.185}, "sites": [["Cs", "4b", 0, 0.5, 0], ["Tl", "2a", 0, 0, 0.2447], ["Ti", "2a", 0, 0, 0.7647], ["O", "2a", 0, 0, 0.9504], ["F", "2a", 0, 0, 0.5365], ["F", "8c", 0.2083, 0.2083, 0.741]], "relaxed_in": "r²SCAN", "starting_structure": "a calculated one from the Open Quantum Materials Database"}, "values": {"band_gap_eV": 5.08, "gap_type": "direct", "valence_top_at": "zone-boundary point k = (0.5, 0, 0.5)", "conduction_bottom_at": "zone-boundary point k = (0.5, 0, 0.5)", "least_direct_gap_eV": 5.08, "band_gap_with_spin_orbit_eV": 5.04, "least_direct_gap_with_spin_orbit_eV": 5.04}, "ground_state": {"method": "r²SCAN", "program": "dft", "energy_above_hull_meV_per_atom": 0, "band_gap_eV": 3.81, "band_gap_with_spin_orbit_eV": 3.8, "magnetic_order": "none"}, "notes_on_the_results": {"notes": ["The conduction bands are as low at a point near k = (0.67, 0, 0), to within 0.01 eV."], "on_the_method": {"known_error": "In our tests on 35 oxides of early transition metals to which it gave over 4 eV, HSE06's gap was always wider than the measured one, mostly an edge of absorption, by 1.0 eV on average."}}, "run_times": {"this_property": ["HSE06 single point with band energies, 2 runs (10 atoms, 3×3×3 k-mesh): 7 s (bands at 1 k-point) and 12 s (bands at 4 k-points) on 16 vCPUs.", "HSE06+SOC single point with band energies (10 atoms, 3×3×3 k-mesh, bands at 1 k-point): 38 s on 16 vCPUs (AMD EPYC).", "Together these used 15 vCPU-minutes."]}}